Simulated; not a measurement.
{"formula": "Li2TaNbO6", "space_group": "R3", "property": "doping limits", "method": {"name": "r²SCAN supercells of the charged native defects, at one k-point, corrected for their size, and set against HSE06's band edges, with the energies of some that come near setting a limit from a larger supercell of 190 atoms", "program": "VASP 6.6.1, with our DFT code for the band edges and the permittivity, and pydefect 0.10.1 for the correction", "known_error": "Where two crystals' limits differed by 0.75 eV or more, the one with the lower value had reached the higher measured carrier density in 26 of 26 p-type pairs, mostly against three oxides, and 36 of 47 n-type ones, and in wide gaps the limits can be too hopeful by 0.7 eV or more."}, "notes": ["The limits are from vacancies of Li, Ta, Nb and O; interstitial Li, Ta, Nb and O; the antisites O on Li, O on Ta, O on Nb, Li on O, Ta on O, Ta on Li, Nb on O, Nb on Li, Li on Ta and Li on Nb. Net charges are in brackets, with any spin. With its electrons paired, each is taken at its usual charges, or, if it has none, at growing charges of both signs, up to one that is too great for it, and beyond 4 only as far as its ions' full charges lead. Unpaired electrons are tried where one of those states has a level for them. A listed state needn't be the defect's stable one anywhere in the gap, and at a high charge may include carriers that the host traps beside it. The supercell has 80 atoms, and its images lie 10.3 Å apart. There, at one mean-value k-point, away from Γ, VASP relaxed 167 defect structures with PBEsol, and then, with r²SCAN, each defect's best at each charge that it held. A relaxation stops, often at its first step in the second functional, once it is predicted to gain under 4 meV more in the first or 8 meV in the second, and that gain is counted. One that runs out of steps may have up to 50 meV left. The size correction (after Kumagai and Oba) uses a static permittivity of 29 to 41 by axis.", "A limit is the Fermi level at which the first of these native defects costs nothing, and says nothing of whether a dopant dissolves or is shallow.", "The remaining notes are on the crystal's structure and ground state.", "In a wide-gap oxide of Ti, V, Nb, Ta, Mo or W, the gap in r²SCAN is typically 0 to 15% below the measured edge of absorption, by our tests."], "caution": "Some of these results are doubtful; see the notes after them.", "values": {"host_band_gap_eV": 5.1, "p_type_limit_above_valence_band_eV": 2.16, "n_type_limit_below_conduction_band_eV": 0.55, "growth_for_these_limits": "the best for each doping", "are_only_lower_bounds": true}, "structure": {"cell": {"a": 5.136, "c": 13.84}, "sites": [["Li", "3a", 0, 0, 0], ["Li", "3a", 0, 0, 0.4965], ["Ta", "3a", 0, 0, 0.7152], ["Nb", "3a", 0, 0, 0.2159], ["O", "9b", 0.0456, 0.3437, 0.7814], ["O", "9b", 0.0466, 0.7029, 0.2817]], "relaxed_in": "r²SCAN", "starting_structure": "an ordered model of a disordered alloy, made by putting other elements into a structure from the Materials Project or the Crystallography Open Database and relaxing it with the learned potential PET-OMat"}, "ground_state": {"method": "r²SCAN", "program": "our DFT code", "energy_above_hull_meV_per_atom": 2, "magnetic_order": "none"}, "notes_on_the_results": {"notes": ["Aligned by the mean electrostatic potential, HSE06's valence-band top lies 0.72 eV below r²SCAN's, and its conduction-band bottom 0.34 eV above r²SCAN's, whose gap is 4.03 eV with the supercell's settings. These values leave out spin–orbit coupling, which narrows the ground state's gap by 0.07 eV. HSE06 can make a gap this wide too narrow, and both limits too hopeful. In our tests the limits were up to 0.7 eV too hopeful in main-group oxides and nitrides, and the gaps fell shortest in salts, while those of titanates and a tantalate were about right. The chemical potentials are bounded by the crystal's competing phases, calculated in our DFT code with r²SCAN at 0 K, and by O₂ at 1000 K and 1 bar, with free energies from CODATA and the NIST-JANAF tables. Any lower form of its own formula is ignored. These energies put the crystal 2 meV per atom above its competing phases of other formulas, which is within the functional's error, so it is taken as level with them, which narrows the chemical potentials' range or fixes them.", "With r²SCAN, VASP also relaxed the defects that come within 0.2 eV of setting a limit in a larger supercell, of 190 atoms whose images lie 13.7 Å apart, and corrected them likewise. That changed their energies by +0.14 eV for Ta on Li (4+), +0.22 eV for interstitial Ta (5+), +0.21 eV for Nb on Li (4+), +0.37 eV for interstitial Nb (5+), −0.01 eV for the Li vacancy (−), +0.18 eV for Li on Ta (4−) and +0.03 eV for Li on Nb (4−). The results include those changes, while the structures and the other defects' energies are the first cell's. The first cell alone gave a p-type limit of 2.19 eV and an n-type limit of 0.56 eV. In our tests, doubling the cell once more moved such defects' pinning levels by 0.03 eV on average, either way, and by 0.16 at most.", "p-type limit: 2.16 eV, counted from the valence-band top into the gap. With the Fermi level there, Ta on Li (4+) costs nothing. This is with chemical potentials, counted from the elements at 0 K, of −2.97 eV for Li, −8.46 eV for Ta, −7.71 eV for Nb and −1.10 eV for O, in equilibrium with O₂ gas at 1000 K and 1 bar, solid LiNbO₃ from the Materials Project, solid LiTaO₃ from the Materials Project and solid Li₃NbO₄ from the Materials Project.", "In that growth, with the Fermi level at the valence-band top, the formation energies, in the order in which the donors would pin it, are −8.63 eV for Ta on Li (4+), −10.29 eV for interstitial Ta (5+), −8.11 eV for Nb on Li (4+), −9.79 eV for interstitial Nb (5+), −1.96 eV for interstitial Li (+), −11.56 eV for Ta on O (7+), −4.87 eV for Li on O (3+), −6.31 eV for interstitial Nb (4+, spin 1/2), −10.97 eV for Nb on O (7+), −4.48 eV for Nb on Li (3+, spin 1/2), −2.93 eV for the O vacancy (2+), −7.71 eV for Nb on O (6+, spin 1/2), −7.29 eV for Ta on O (6+, spin 1/2), −4.37 eV for Nb on O (5+), −4.15 eV for Ta on O (5+), −0.82 eV for Li on O (2+, spin 1/2), −0.96 eV for Nb on O (4+, spin 1/2), −0.49 eV for Ta on O (4+, spin 1/2), 0.53 eV for O on Li (3+), 1.19 eV for O on Li (2+, spin 1/2), 2.63 eV for Nb on O (3+), 3.17 eV for Ta on O (3+), 5.84 eV for O on Nb (3+, spin 2), 2.75 eV for O on Li (+), 6.58 eV for O on Nb (2+, spin 5/2), 6.85 eV for Nb on O (2+, spin 1/2), 3.53 eV for Li on O (+), 7.16 eV for O on Ta (2+, spin 3/2), 7.69 eV for Ta on O (2+, spin 1/2), 7.52 eV for O on Nb (+, spin 2), 7.77 eV for O on Ta (+, spin 2), 11.05 eV for Nb on O (+) and 11.87 eV for Ta on O (+). Ta on Li (4+) has 6 O at 1.93 to 2.08 Å, where Li had 6 O at 2.05 to 2.24 Å.", "n-type limit: 0.55 eV, counted from the conduction-band bottom into the gap. With the Fermi level there, the Li vacancy (−) and Li on Nb (4−) cost nothing. This is with chemical potentials, counted from the elements at 0 K, of −1.84 eV for Li, −2.23 eV for Ta, −1.49 eV for Nb and −3.55 eV for O, in equilibrium with solid LiNbO₃ from the Materials Project, solid LiTaO₃ from the Materials Project and solid LiNbO₂ from the Materials Project.", "In that growth, with the Fermi level at the conduction-band bottom, the formation energies, in the order in which the acceptors would pin it, are −0.55 eV for the Li vacancy (−), −2.22 eV for Li on Nb (4−), −2.10 eV for Li on Ta (4−), −1.43 eV for the Ta vacancy (5−), −1.02 eV for the Nb vacancy (5−), 0.12 eV for O on Li (3−), 0.60 eV for interstitial O (2−), 1.28 eV for Li on Nb (3−, spin 1/2), 1.97 eV for the Ta vacancy (4−, spin 1/2), 2.13 eV for the Nb vacancy (4−, spin 1/2), 3.26 eV for O on Nb (5−), 3.30 eV for O on Ta (5−), 2.76 eV for O on Li (2−, spin 1/2), 5.65 eV for O on Ta (4−, spin 1/2), 5.73 eV for O on Nb (4−, spin 1/2), 8.38 eV for O on Ta (3−), 8.45 eV for O on Nb (3−), 3.35 eV for interstitial O (−, spin 1/2), 4.71 eV for O on Li (−), 10.65 eV for O on Ta (2−, spin 1/2), 10.69 eV for O on Nb (2−, spin 1/2), 5.62 eV for Nb on O (−), 6.60 eV for Ta on O (−), 14.11 eV for O on Ta (−) and 14.11 eV for O on Nb (−). Around the Li vacancy (−), its 6 nearest O (at first 2.05 to 2.24 Å away) move about 0.1 Å outwards.", "The O vacancy (3+), O on Ta (3+) and O on Nb (4+) are left out, since each doesn't hold that charge here, and takes electrons from the valence band or from distant atoms. O on Li (4−), O on Ta (7−), O on Ta (6−), O on Nb (7−), O on Nb (6−), Li on O (−), Ta on O (3−), Ta on O (2−), Nb on O (3−) and Nb on O (2−) are left out, since each doesn't hold that charge here, and gives electrons to the conduction band or to distant atoms. Whether a defect holds a charge was tested only in PBEsol or r²SCAN, so a state that is left out might be held with the Fermi level between r²SCAN's band edge and HSE06's. Nb on Ta wasn't calculated, being neutral at the ions' usual charges. But such an added ion may take another charge, so a limit may be too hopeful. A hole or an electron in a wide orbital that is made of a band's own states is taken to move with that band's edge from r²SCAN to HSE06. The formation energies above include that change, which is 0.34 eV for Ta on O (2+, spin 1/2)."]}, "run_times": {"this_property": ["Our DFT code, r²SCAN single point (10 atoms, 98 k-points): 5 s on 4 vCPUs (AMD EPYC).", "Our DFT code, HSE06 single point with band energies (10 atoms, 4×4×4 k-mesh, bands at 6 k-points): 18 s on 16 vCPUs (AMD EPYC).", "Our DFT code, r²SCAN single point with band energies (10 atoms, 6×6×6 k-mesh, bands at 4 k-points): 12 s on 4 vCPUs (Intel Xeon Platinum 8488C).", "Our DFT code, r²SCAN DFPT Γ-point phonons, permittivity and Born charges with their ground state (10 atoms, 98 k-points, further k-points of its own for the field's response): 14 s on 16 vCPUs (AMD EPYC).", "pydefect, finite-size charge corrections, 242 runs: 1 to 4 s each on 4 vCPUs, summing to 8.9 min.", "Its runs, timed or not, include those on the perfect crystal, and any on an element, but not those behind its hull of competing phases."]}}